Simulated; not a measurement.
{"formula": "MgZnIn2F6", "space_group": "Fm-3m", "property": "large polarons", "method": {"name": "r²SCAN, by Fröhlich's model and Feynman's solution of it, from the band masses, the Born charges and the vibrations at Γ", "program": "dft", "known_error": "In our tests on six simple semiconductors and halides, the electrons' coupling lay within 20% of the value that follows from measurements in five (listed by Devreese, arXiv:cond-mat/0004497) and was half of it in CuCl (whose measured phonon we took from memory), and holes, edges of d or f bands and compounds of Pb, Bi or Po weren't tested."}, "notes": ["Spin–orbit coupling is left out. Where an edge is made of the levels of In, other than s levels, it can change that carrier's mass severalfold, and the other values change with the mass.", "Masses are in electron masses, at the polar phonons' energy from each band edge, and α is the Fröhlich coupling. The model leaves out short-range forces, which can trap a carrier whatever its α.", "The remaining notes are on the crystal's structure and ground state.", "The gap of a halide in r²SCAN is typically 25 to 35% too narrow, by our tests."], "values": {"electron_frohlich_coupling": 3.7, "electron_polaron_binding_meV": 140, "electron_polaron_mass_m_e": 1.2, "hole_frohlich_coupling": 6.8, "hole_polaron_binding_meV": null, "hole_polaron_mass_m_e": null, "mean_longitudinal_polar_phonon_meV": 36}, "structure": {"cell": {"a": 8.188}, "sites": [["Mg", "4a", 0, 0, 0], ["Zn", "4b", 0.5, 0.5, 0.5], ["In", "8c", 0.25, 0.25, 0.25], ["F", "24e", 0.2475, 0, 0]], "relaxed_in": "r²SCAN", "starting_structure": "a calculated one from the Alexandria database"}, "ground_state": {"method": "r²SCAN", "program": "dft", "energy_above_hull_meV_per_atom": 83, "magnetic_order": "none"}, "notes_on_the_results": {"notes": ["ε∞ is 3.66 and ε₀ is too large to be sure of, and 1/ε∞ − 1/ε₀, as a mean over directions, is 0.267. The longitudinal polar modes that screen most lie between 14 and 56 meV. One mean stands for them only roughly.", "Electrons, at X: the conductivity mass is 0.44, and α uses ⟨√m⟩² = 0.48. Summed over the polar modes, α is 3.70, and with a mean phonon of 36 meV the length √(ħ/2mω) is 14.9 Å. The polaron is bound by 140 meV, and its mass is 1.2. With the band's anisotropy, the coupling is taken to add to the polaron's mass as α = 4.16 would in a round band. By direction and band, the masses run from about 0.24 to 0.74 or more, so one mass stands for them only roughly.", "Holes, at X: the conductivity mass is 1.5, and α uses ⟨√m⟩² = 1.6. Summed over the polar modes, α is 6.80, and with a mean phonon of 36 meV the length √(ħ/2mω) is 8.1 Å. The polaron is bound by 280 meV, and its mass is 34. With the band's anisotropy, the coupling is taken to add to the polaron's mass as α = 7.57 would in a round band. By direction and band, the masses run from about 0.82 to 2.6 or more, so one mass stands for them only roughly. The polaron's binding and mass count as no value, since so strongly coupled a carrier may well trap itself and hop, which a large polaron's model doesn't describe."]}, "run_times": {"this_property": ["r²SCAN DFPT Γ-point phonons, permittivity and Born charges with their ground state (10 atoms, 4×4×4 k-mesh, further k-points of its own for the field's response): 1.8 min on 4 vCPUs (Intel Xeon).", "r²SCAN single point with band energies (10 atoms, 4×4×4 k-mesh, bands at 56 k-points): 17 s on 4 vCPUs (Intel Xeon).", "Together these used 8.3 vCPU-minutes."]}}